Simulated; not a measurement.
{"formula": "Ni5Cu3Zn3", "space_group": "P1", "property": "optical response and colour of a metal", "method": {"name": "r²SCAN", "program": "dft", "known_error": "In our tests on 21 metals, its reflectance near 633 nm missed the measured one by 4 percentage points in the median, but by 19 to 28 in copper, TiN and AuAl₂, and in an earlier test by 38 in VN."}, "notes": ["The spectrum is that of independent particles, without local fields or spin–orbit coupling. The free electrons' damping isn't calculated, but taken as 0.1 eV. The transitions between bands are smeared by 0.1 eV, and their lifetimes, which would smooth peaks and dips, are left out.", "A reflectance is a flat surface's at normal incidence, and the colour is that of its mirror reflection in daylight. They and ε are means over polarisations. The film is free-standing and has that mean ε, and the sunlight is AM1.5G. The sphere is far smaller than the wavelength, and a value for a range is a mean over photon energy.", "r²SCAN puts the filled d bands of Cu too high, so any transitions from them begin too low, in a true metal by some tenths of an eV.", "The lowest plasmon is taken as the first energy at which ε₁ rises through zero with an ε₂ under 2, or under 5 if that zero is sharp. The strongest peak of energy loss can lie far higher. Over 8 eV ε₁ often grazes zero, so the plasmon can be many eV wide, and another zero could have counted. Its energy hasn't been tested against measurement."], "structure": {"cell": {"a": 4.355, "b": 5.64, "c": 5.656, "alpha": 107.78, "beta": 104.81, "gamma": 97.03}, "sites": [["Ni", "1a", 0, 0, 0], ["Ni", "1a", 0.0947, 0.8179, 0.3529], ["Ni", "1a", 0.2729, 0.46, 0.0843], ["Ni", "1a", 0.6353, 0.7253, 0.5363], ["Ni", "1a", 0.7301, 0.5527, 0.8989], ["Cu", "1a", 0.3618, 0.2735, 0.4447], ["Cu", "1a", 0.4532, 0.093, 0.8113], ["Cu", "1a", 0.552, 0.9087, 0.1805], ["Zn", "1a", 0.1873, 0.6477, 0.727], ["Zn", "1a", 0.8131, 0.3713, 0.2511], ["Zn", "1a", 0.9092, 0.1733, 0.6402]], "relaxed_in": "r²SCAN", "starting_structure": "a calculated one from the Alexandria database"}, "values": {"unscreened_plasma_energy_of_free_electrons_eV": 4.54, "least_unscreened_plasma_energy_over_polarisations_eV": 4.08, "polarisation_of_plasmon_and_onset": "in the direction in which the crystal conducts best", "lowest_plasmon_eV": 11.2, "interband_onset_eV": null, "reflectance_percent": {"450 nm": 54, "550 nm": 58, "633 nm": 61, "650 nm": 62}, "permittivity_at_633_nm": {"ε1": -7.2, "ε2": 18}, "interband_ε2": {"0.5 eV": 85, "0.75 eV": 48, "1 eV": 35, "1.25 eV": 28, "1.5 eV": 23, "2 eV": 17, "3 eV": 11, "5 eV": 8.4}, "plasmonic_quality_−ε1/ε2_at_633_nm": 0.4, "colour_CIELAB": {"L*": 81, "a*": 1, "b*": 4, "C*": 4}, "sunlight_absorbed_by_an_opaque_piece_percent": 35, "daylight_through_a_10_nm_film_percent": 26, "width_of_hyperbolic_range_eV": 0.0, "absorption_of_a_small_sphere_in_water_um2_per_um3": {"400 to 700 nm": 19, "700 to 1350 nm": 4.9}, "mean_interband_ε2_from_800_to_2500_nm": 40}, "ground_state": {"method": "r²SCAN", "program": "dft", "energy_above_hull_meV_per_atom": 58, "magnetic_order": "none"}, "notes_on_the_results": {"notes": ["The free electrons' plasma energy is 4.54 eV (4.9 at 8° from a, 4.6 at 21° from c and 4.1 at 42° from b). The plasmon is given for light polarised in the direction in which the crystal conducts best. With the transitions between bands, the lowest plasmon lies at 11.20 eV, where that polarisation's ε₁ rises through zero and ε₂, with the free electrons' part, is 1.8.", "For light polarised in the direction in which the crystal conducts best, the ε₂ of the transitions between bands is already over 1 at 0.3 eV, the lowest energy that is looked at, so no onset is given. A clear window, in which it stays under 1 just above the plasmon, is looked for only where the plasmon lies under 5 eV.", "At 633 nm, depending on the polarisation, the reflectance runs from 59 to 63%, a contrast of 4 points.", "The absorption of a small sphere of it in water has no strong, clear peak between 0.5 and 5 eV, but rises to 60 μm² per μm³ by 5 eV. The sphere's plasmon needs ε₁ near −3.5 and a small ε₂.", "From 4.44 eV to 4.88 eV, ε₁ is negative for one polarisation and positive for another. But to count as hyperbolic it has to be larger in size than ε₂ in both, and no such range is 0.05 eV wide. Within that stretch it comes nearest at 4.68 eV, where ε is −1.1 + 8.4i at 20° from a and 0.32 + 7.9i at 24° from b."]}, "run_times": {"this_property": ["r²SCAN single point with independent-particle optics (11 atoms, 490 k-points, 245-point k-mesh for the optics, 161 bands, k·p interpolation between the k-points): 2.0 min on 16 vCPUs (AMD EPYC)."]}}